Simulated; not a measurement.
{"formula": "Zn8Se7S", "space_group": "F-43m", "property": "point defect", "of": {"defect": "S on Se's site", "site": ["Se", "4a", 0, 0, 0]}, "method": {"name": "HSE06 supercell at one k-point, with the atoms relaxed from where r²SCAN left them after a search in PBEsol, and corrected for its size, with r²SCAN's changes of energy in a larger supercell of 128 atoms", "program": "VASP 6.6.1, with our DFT code for the band gap and the permittivities, and pydefect 0.10.1 for the correction", "known_error": "This sort of defect wasn't checked systematically, but donors' levels deeper than 0.1 eV were 0.3 eV from measured ones on average, and anion vacancies' 0.5 eV; those tests had no larger supercell and no relaxation in the hybrid."}, "notes": ["An electron that might trap itself beside it wasn't sought. Only the nearest neighbours are listed, so longer bonds may be left out. An element's sites are numbered in the order in which the structure lists them.", "The remaining notes are on the crystal's structure and ground state.", "The gap in r²SCAN is typically 20 to 30% too narrow, by our tests."], "caution": "Some of these results are doubtful; see the notes after them.", "values": {"host_band_gap_eV": 2.46, "stable_charges": [0], "transition_levels": []}, "structure": {"cell": {"a": 11.264}, "sites": [["Zn", "16e", 0.1252, 0.1252, 0.1252], ["Zn", "16e", 0.6216, 0.6216, 0.6216], ["Se", "4a", 0, 0, 0], ["Se", "24g", 0.5006, 0.25, 0.25], ["S", "4b", 0.5, 0.5, 0.5]], "relaxed_in": "r²SCAN", "starting_structure": "an ordered model of a disordered alloy, made by putting other elements into a structure from the Materials Project or the Crystallography Open Database and relaxing it with the learned potential PET-OMat"}, "ground_state": {"method": "r²SCAN", "program": "our DFT code", "energy_above_hull_meV_per_atom": 5, "magnetic_order": "none"}, "notes_on_the_results": {"notes": ["Charges from +2 to −2 were calculated, in a supercell of 64 atoms whose images lie 11.3 Å apart. There, at one mean-value k-point, away from Γ, VASP relaxed 34 defect structures with PBEsol, and then, with r²SCAN, the best at each charge that the defect held. A relaxation stops, often at its first step in the second functional, once it is predicted to gain under 4 meV more in the first or 8 meV in the second, and that gain is counted. One that runs out of steps may have up to 50 meV left. The size correction (after Kumagai and Oba) uses a static permittivity of 9.4. Each of two sites of Se had its own search through the charges. The numbers here are for the site Se1, on which the defect costs least in r²SCAN, to within 0.1 eV, in mid-gap.", "VASP then relaxed the perfect cell and two of the defect's structures in HSE06, on the same lattice. The perfect cell's atoms moved by up to 0.01 Å, which gained 0.00 eV, and the defect's structures were given the same moves beforehand. The valence-band top is the perfect cell's highest level, moved by r²SCAN's step from its k-point to the true top. The gap of 2.46 eV is HSE06's by our DFT code on r²SCAN's structure, less the 0.01 eV by which relaxing narrowed it at the cell's k-point.", "With r²SCAN, VASP also relaxed the states that are stable or nearly so in a larger supercell, of 128 atoms whose images lie 15.9 Å apart, and corrected them likewise. That changed their energies by 0.00 eV at 0. HSE06 wasn't run in that cell, and its energies at those charges are given the same changes.", "The defect is neutral at every Fermi level, with no level found in the gap. No positive state was found to be stable in the gap. No negative state was found to be stable in the gap.", "Counting from the valence-band top, the study from r²SCAN's energies, in HSE06's gap of 2.47 eV on r²SCAN's structure, has no level in the gap.", "At a charge of 0, it has 4 Zn at 2.35 Å, where Se had 4 Zn at 2.45 Å.", "The defect's own relaxation in HSE06 gained 0.02 eV at +2 and 0.00 eV at 0.", "The levels on the other site are only for information, and are from r²SCAN's energies in the first supercell, counted from HSE06's valence-band top. On Se2 it costs 0.02 eV more in mid-gap, and has no level in the gap.", "HSE06 often makes so wide a gap too narrow, by a few tenths of an eV or, in the widest, by over 2 eV, so levels may lie further from one edge or both than is given, and one just inside the true gap may be missed."]}, "run_times": {"this_property": ["Our DFT code, r²SCAN single point (16 atoms, 3×3×3 k-mesh): 11 s on 4 vCPUs (AMD EPYC).", "Our DFT code, HSE06 single point with band energies (16 atoms, 3×3×3 k-mesh, bands at 1 k-point): 40 s on 16 vCPUs (AMD EPYC).", "Our DFT code, r²SCAN single point with band energies (16 atoms, 4×4×4 k-mesh, bands at 4 k-points): 17 s on 4 vCPUs (AMD EPYC).", "Our DFT code, r²SCAN DFPT Γ-point phonons, permittivity and Born charges with their ground state (16 atoms, 4×4×4 k-mesh, further k-points of its own for the field's response): 63 s on 16 vCPUs (AMD EPYC).", "pydefect, finite-size charge corrections, 33 runs: 2 to 3 s each on 4 vCPUs, summing to 70 s.", "Its runs, timed or not, include those on the perfect crystal, and the semilocal search for the defect's structures."]}}